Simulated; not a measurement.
{"formula": "Sc5Ir3", "space_group": "C2/m", "property": "Bader charges", "method": {"name": "r²SCAN, with Bader's analysis of the density", "program": "our DFT code", "known_error": "In our tests on over 100 crystals, our DFT code's and VASP's mean charges of an element differed by 0.01 e in the median, and by about 0.3 e at most, in perchlorates, where our DFT code's match a calculation with all the electrons."}, "notes": ["Sites are numbered by element in the order of the structure's list, and are given only where an element's atoms differ by 0.05 e or more.", "A Bader charge is not an oxidation state: in a salt it's usually smaller, and in an alloy it also counts how the atoms share the space.", "Our own script averages the atoms' charges, and gives any maximum of the density on a bond between two like atoms of a non-metal or metalloid to those atoms.", "Electrons between the atoms, as in an electride, count as an atom's unless the density has a maximum there.", "The values leave out spin–orbit coupling."], "values": {"mean_charges_e": {"Sc": 1.52, "Ir": -2.53}, "charges_of_unlike_sites_e": {"Sc1": 1.44, "Sc2": 1.54, "Sc3": 1.53, "Ir1": -2.16, "Ir2": -2.76, "Ir3": -2.66}, "mean_basin_volumes_Å3": {"Sc": 11.5, "Ir": 32.2}}, "structure": {"cell": {"a": 5.859, "b": 14.576, "c": 7.437, "beta": 103.71}, "sites": [["Sc", "4i", 0.2478, 0, 0.4914], ["Sc", "8j", 0.1592, 0.3168, 0.707], ["Sc", "8j", 0.2033, 0.1067, 0.865], ["Ir", "4g", 0, 0.2504, 0], ["Ir", "4h", 0, 0.1573, 0.5], ["Ir", "4i", 0.4256, 0, 0.1853]], "relaxed_in": "r²SCAN", "starting_structure": "a calculated one from the Alexandria database"}, "ground_state": {"method": "r²SCAN", "program": "our DFT code", "energy_above_hull_meV_per_atom": 29, "magnetic_order": "none"}, "notes_on_the_results": {"notes": ["The remaining notes are on the crystal's structure and ground state.", "Another structure of this formula, one built by analogy with a form of Y₅Ir₃, in space group P4/ncc, lies 14 meV per atom below the crystal."]}, "run_times": {"this_property": ["Our DFT code, r²SCAN single point with Bader charges (16 atoms, 324 k-points): 29 s on 16 vCPUs (Intel Xeon)."]}}